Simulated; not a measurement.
{"formula": "CdZn2S3", "space_group": "Cc", "property": "Seebeck coefficient against doping and temperature", "of": {"carriers": "electrons"}, "method": {"name": "Boltzmann equation at a constant relaxation time, on HSE06's bands with spin–orbit coupling, as our own script fitted them to its levels and r²SCAN's", "program": "The DFT code and BoltzTraP2 26.3.1", "known_error": "In our only tests with gaps over 1 eV in r²SCAN, on three oxides and TiCoSb, whose gaps reach 2.2 eV, it fell short of all 14 measured coefficients, typically by a third."}, "notes": ["BoltzTraP2 interpolated the bands from 382 k-points that symmetry leaves distinct, and misses further points near the edges by about 2 meV.", "Each mass is that of one parabolic band with as many electrons and the same conductivity or Seebeck coefficient.", "The values without an axis are for grains of all orientations side by side. In so low a symmetry the axes are the conductivity's principal ones, which are found anew at each doping and temperature.", "While one sign of carrier conducts, the coefficient depends on how the relaxation time changes with energy, and not on its length. The second set of values has scattering in proportion to the density of states, which in doped crystals missed measurements by more, nearly always falling short, and sometimes had the wrong sign.", "The highest power factor is sought among the dopings of 10¹⁷ to 10²¹ per cm³ that give the coefficient the carriers' own sign, and leave the Fermi level within 0.5 eV of the gap.", "Doping only moves the Fermi level in the static crystal's bands, which is crude at 10²¹ per cm³. Phonon drag and polarons are left out, and whether the crystal can be so doped or so heated isn't calculated.", "The remaining notes are on the crystal's structure and ground state.", "The gap in r²SCAN is typically 20 to 30% too narrow, by our tests."], "caution": "Some of these results are doubtful; see the notes after them.", "values": {"net_doping_per_cm3": [1e+18, 1e+19, 1e+20, 1e+21], "seebeck_coefficient_microvolt_per_K": {"300 K": [-284, -114, -30, null], "600 K": [-374, -187, -59, null], "900 K": [-428, -237, -86, null]}, "seebeck_coefficient_with_scattering_by_density_of_states_microvolt_per_K": {"300 K": [-235, -78, -12, null], "600 K": [-321, -140, -27, null], "900 K": [-373, -183, -43, null]}, "seebeck_coefficient_by_axis_microvolt_per_K": {"best conducting": {"300 K": [-284, -114, -30, null], "600 K": [-374, -187, -59, null], "900 K": [-428, -237, -86, null]}, "second": {"300 K": [-284, -114, -30, null], "600 K": [-374, -187, -59, null], "900 K": [-428, -236, -86, null]}, "third": {"300 K": [-284, -114, -30, null], "600 K": [-373, -187, -59, null], "900 K": [-428, -236, -86, null]}}, "conductivity_over_relaxation_time_1e18_per_ohm_m_s": {"300 K": [0.14, 1.4, 11, null], "600 K": [0.13, 1.3, 11, null], "900 K": [0.13, 1.2, 11, null]}, "conductivity_over_relaxation_time_by_axis_1e18_per_ohm_m_s": {"best conducting": {"300 K": [0.14, 1.4, 11, null], "600 K": [0.14, 1.3, 11, null], "900 K": [0.13, 1.3, 11, null]}, "second": {"300 K": [0.14, 1.4, 11, null], "600 K": [0.13, 1.3, 11, null], "900 K": [0.13, 1.2, 11, null]}, "third": {"300 K": [0.14, 1.3, 11, null], "600 K": [0.13, 1.3, 11, null], "900 K": [0.12, 1.2, 10, null]}}, "fermi_level_above_the_conduction_band_bottom_eV": {"300 K": [-0.02, 0.08, 0.36, null], "600 K": [-0.09, 0.05, 0.35, null], "900 K": [-0.19, 0.01, 0.33, null]}, "conductivity_mass_in_electron_masses": {"300 K": [0.2, 0.21, 0.25, null], "600 K": [0.21, 0.22, 0.26, null], "900 K": [0.22, 0.23, 0.26, null]}, "seebeck_mass_in_electron_masses": {"300 K": [0.19, 0.2, 0.21, null], "600 K": [0.2, 0.2, 0.21, null], "900 K": [0.2, 0.2, 0.22, null]}, "highest_power_factor_over_relaxation_time_1e10_W_per_m_K2_s": {"300 K": 1.8, "600 K": 4.9, "900 K": 8.7}, "doping_at_that_power_factor_per_cm3": {"300 K": 7e+18, "600 K": 2e+19, "900 K": 4e+19}, "seebeck_coefficient_at_that_power_factor_microvolt_per_K": {"300 K": -135, "600 K": -136, "900 K": -137}, "gap_of_these_bands_eV": 2.8}, "structure": {"cell": {"a": 6.787, "b": 11.804, "c": 6.76, "beta": 109.08}, "sites": [["Cd", "4a", 0, 0.0869, 0], ["Zn", "4a", 0.0004, 0.417, 0.0028], ["Zn", "4a", 0.0017, 0.2547, 0.5038], ["S", "4a", 0.1053, 0.4185, 0.3696], ["S", "4a", 0.1357, 0.2625, 0.8717], ["S", "4a", 0.1386, 0.0947, 0.3946]], "relaxed_in": "r²SCAN", "starting_structure": "a calculated one from the Alexandria database"}, "ground_state": {"method": "r²SCAN", "program": "dft", "energy_above_hull_meV_per_atom": 10, "magnetic_order": "none"}, "notes_on_the_results": {"notes": ["The bands are r²SCAN's, corrected by a fit to HSE06's own levels at 39 k-points. Near the edges the fit misses a point that is left out of it by about 4 meV, on average.", "The bands have a gap of 2.80 eV, against a gap of 2.17 eV in r²SCAN with spin–orbit coupling.", "Within 0.3 eV of their bottom, the conduction bands have minima at Γ (one valley).", "A null Seebeck coefficient at one doping is where the Fermi level would lie over 0.5 eV beyond the gap, which wasn't calculated."]}, "run_times": {"this_property": ["r²SCAN+SOC single point with band energies, 8 runs (12 atoms, 36 k-points): from 16 s (bands at 11 k-points) to 45 s (bands at 84 k-points) on 16 vCPUs (AMD EPYC), summing to 4.1 min.", "Gaussian-process model of a hybrid's correction to the bands, 3 runs: 2 to 3 s each on 4 vCPUs (Intel Xeon), summing to 8 s.", "HSE06+SOC single point with band energies, 2 runs (12 atoms, 20 k-points, light settings): 2.8 min (bands at 12 k-points) and 3.5 min (bands at 18 k-points) on 16 vCPUs (AMD EPYC).", "BoltzTraP2, band interpolation and Boltzmann transport (12 atoms, 14 bands, 382 irreducible k-points): 6 s on 4 vCPUs (Intel Xeon).", "BoltzTraP2, band interpolation and search for valleys (12 atoms, 14 bands, 382 irreducible k-points): 4 s on 4 vCPUs (Intel Xeon).", "Together these used 2.8 vCPU-hours."]}}